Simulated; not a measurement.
{"formula": "MoSe1.5Te0.5", "space_group": "P6_3/mmc", "property": "random alloy", "of": {"alloy": "Mo(Se1-xTex)2", "x": 0.25}, "method": {"name": "r²SCAN+rVV10 on a special quasirandom cell of 90 atoms, at 0 K and without the entropy of mixing; the gap is HSE06's without spin–orbit coupling, self-consistent on one k-point, plus what a dense mesh adds in the end members, and with degenerate band edges averaged", "program": "The DFT code, and icet 4.0 for the arrangement", "known_error": "In our tests on 150 semiconductors to which it gave 1 to 4 eV, HSE06 missed the measured gap by 0.3 eV on average, and was up to about 1 eV too narrow in ionic ones; in 15 alloys, mostly of tetrahedral semiconductors, its bowing was 0.2 eV off on average."}, "notes": ["The distances are means over each shared site's 3 nearest atoms.", "The formation energy is relative to bcc Mo, trigonal Se and trigonal Te.", "Coordinates of k are in the reciprocal axes of the conventional cell."], "values": {"band_gap_eV": 1.35, "band_gap_with_spin_orbit_eV": 1.34, "gap_type": "indirect", "valence_top_at": "Γ", "conduction_bottom_at": "near k = (0.18, 0.18, 0)", "least_direct_gap_eV": 1.69, "gaps_to_the_conduction_edge_at_other_points_eV": {"K": 1.52}, "bowing_at_this_x_eV": -0.04, "end_members_gaps_in_this_structure_eV": {"MoSe2": 1.39, "MoTe2": 1.21}, "mixing_energy_meV_per_atom": 11.2, "interaction_parameter_eV_per_shared_site": 0.089, "formation_energy_eV_per_atom": -0.632, "density_g_per_cm3": 6.97, "volume_Å3_per_atom": 22.08, "volume_above_vegards_law_percent": 1.1, "mean_nearest_neighbour_distances_Å": {"Mo–Se": 2.53, "Mo–Te": 2.71}}, "measured": ["Measured on TeMo2Se3 (alloy, P63/mmc): optical gap 1.42 eV (1 layer, photoluminescence peak)."], "structure": {"cell": {"a": 3.36, "c": 13.551}, "sites": [["Mo", "2c", "1/3", "2/3", 0.25], [{"Se": 0.75, "Te": 0.25}, "4f", "1/3", "2/3", 0.625]], "relaxed_in": "r²SCAN+rVV10", "starting_structure": "one between the relaxed MoSe2 and MoTe2, both begun in the structure of MoSe2, which is a calculated one from the Materials Project"}, "ground_state": {"method": "r²SCAN+rVV10", "program": "dft", "energy_above_hull_meV_per_atom": 11}, "notes_on_the_results": {"notes": ["The structure is the supercell's average, in MoSe2's symmetry, and the atoms lie up to 0.26 Å from its sites. A learned potential took the relaxation's first steps, and DFT finished it.", "Another structure of this formula, one from the Materials Project in space group P3m1, lies 11 meV per atom above the crystal."]}, "run_times": {"this_property": ["r²SCAN+rVV10 single point, 5 runs (6 atoms): from 12 s (432 k-points) to 28 s (98 k-points, spin-polarised) on 4 vCPUs (Intel Xeon), summing to 87 s.", "r²SCAN+rVV10 relaxation, 6 runs (6 atoms): from 26 s (98 k-points, 2 steps) to 2.1 min (98 k-points, 10 steps) on 4 vCPUs, summing to 5.5 min.", "r²SCAN+rVV10 relaxation (90 atoms, 2×2×2 k-mesh, 6 steps): 36 min on 16 vCPUs (Intel Xeon).", "r²SCAN+rVV10 single point with band energies, 7 runs (6 atoms): from 7 s (300 k-points, bands at 8 k-points) to 19 s (243 k-points, bands at 91 k-points) on 4 vCPUs, summing to 73 s.", "r²SCAN+rVV10 single point with band energies (90 atoms, 1 k-point, bands at 5 k-points): 6.2 min on 16 vCPUs (Intel Xeon).", "The learned potential PET-MAD, first guess at the structure, which DFT may not use (6 atoms): 10 s on 4 vCPUs (Intel Xeon).", "The learned potential PET-MAD, relaxations of the shaken end members, with the choice of their supercell (90 atoms): 37 s on 4 vCPUs (Intel Xeon).", "HSE06 single point with band energies, 4 runs (6 atoms, bands at 4 k-points): from 23 s (128 k-points) to 72 s (15 k-points) on 16 vCPUs, summing to 3.3 min.", "icet and the learned potential PET-MAD, search for a special quasirandom structure, and its relaxation to start DFT from (90 atoms): 44 s on 4 vCPUs (Intel Xeon).", "r²SCAN+rVV10+SOC single point with band energies, 2 runs (6 atoms, 15 k-points, bands at 4 k-points): 24 to 38 s each on 4 vCPUs.", "HSE06 single point with unfolded bands (90 atoms, 1 k-point, bands at 3 k-points): 29 min on 32 vCPUs (AMD EPYC).", "Together these used 28 vCPU-hours.", "Its runs, timed or not, include those on its pure end members."]}}